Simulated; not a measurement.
{"material": "amorphous SiO₂/largely crystalline HfO₂ with an oxide layer of 50% Sc and 50% Zr", "family": "dipole layers between amorphous silica and largely crystalline hafnia", "design": {"dopant": "Sc", "codopant": "Zr", "share": 50}, "added_cations_1e14_per_cm2": {"Sc": 3.63, "Zr": 3.63}, "method": "Learned potentials made this structure. NEP89 quenched the two films, and PET-MAD relaxed them, and then, with every mass set to 25 u, melted the middle of the stack at 5000 K, held it at 3200 K for 4.5 ps, cooled it to 1400 K in 9 ps and then to 100 K, and relaxed it. r²SCAN at 500 eV (PAW, Γ point, dipole correction) then relaxed it for up to 12 steps, towards 0.12 eV/Å. Atoms tagged 0 stayed where the potentials put them, and those tagged 2 moved as one body. The undoped stacks' and crystalline oxides' values were calculated beforehand in the DFT code, with the same PAW files. A threshold shift is the vacuum step of a blank, which is the same stack with a layer of HfO₂, less this stack's.", "check_against_measurements": "This method missed its check: for six elements, differences between mean shifts were 0.32 V off, where 0.25 was allowed and predicting no change gives 0.44. That supports a large change's direction, and not its size. The other quantities are unchecked. Measured with Sc alone, in other stacks: −0.05 V for a whole film of its oxide, with fixed charge taken out (Adachi et al., ECS Transactions 11(4), 157, 2007). No measured shift was compared for Zr.", "limits": "There is no silicon channel, gate metal or fixed charge, and the layer was put at the interface by hand. The potentials have no explicit long-range electrostatics. PET-MAD's energies favour large dipoles more than r²SCAN's do, so it probably exaggerates differences between layers. The slab's free faces can set its gap. The melt's height is fixed by an assumed volume for each oxide, which the added thickness mostly repeats.", "note": "This is one small glass. Its step scatters from glass to glass by 0.6 to 1.2 V, depending on the layer, so only the mean of many is a prediction. A state's shares are as the DFT code divides it among the atoms, and another division would give other shares.", "zero_of_the_shifts": "The blank only adds HfO₂ to HfO₂, which should shift nothing, yet its vacuum step lies 0.26 ± 0.05 V from that of the stack with no layer, for an unknown cause. So the zero of these shifts is unsure by about that much, and those from the blank were mostly more negative than the measured ones. This layer's mean shift is negative from the blank and positive from the stack with no layer, so the calculation doesn't show which way it moves a threshold.", "threshold_shift_of_all_cells_V": {"mean": -0.01, "standard_error": 0.059, "cells": 127, "mean_from_the_stack_with_no_layer": 0.251}, "r2SCAN": {"vacuum_step_hafnia_less_silica_eV": -1.059, "slab_gap_eV": 4.377, "highest_filled_state_shares": {"O": 0.96, "Si": 0.0, "Hf": 0.04, "Zr": 0.0, "Sc": 0.0}, "lowest_empty_state_shares": {"O": 0.24, "Si": 0.01, "Hf": 0.12, "Zr": 0.03, "Sc": 0.6}, "threshold_shift_V": 0.052, "largest_force_left_eV_per_angstrom": 0.083, "dopants": {"Sc": {"effective_coordination_number": 4.96, "oxygen_bond_angstrom": 2.1, "share_of_its_oxygens_on_Si": 0.35, "share_of_its_oxygens_on_Hf": 0.47}, "Zr": {"effective_coordination_number": 4.92, "oxygen_bond_angstrom": 2.049, "share_of_its_oxygens_on_Si": 0.39, "share_of_its_oxygens_on_Hf": 0.56}}, "Si_O_Si_bridges": 42, "oxygens_on_one_Si": 12, "O_O_bonds": 0}, "structure_from_the_learned_potentials": {"cell_angstrom": [10.5, 10.5, 29.0], "elements": "O Si O Si O O O O O O Si O Si O O O O Si O Si O O O Si O O Si O O O O Si Si Si O O Si O Si O O O O O O O Si Si Si O Si O Si Si O Si O O O O Si O Si Si O O O O O O Si O O Hf O O Hf Hf Hf Hf O Hf O O Hf O Hf Hf Hf Hf O Hf O O O Hf O O Hf Hf O O O O O O O O O O O Hf Hf O O O O O Hf O Hf Hf O Hf Hf O O O Hf O O O O O O O Hf O O O O O O O O O O Zr O O O Sc O Zr Sc Sc O O O O Zr O Zr O Sc O", "tags": "0111001110100100101001000110011000001110001100011101000001111011111110112112122221121222211112211221122221221212112122212112111222211211111212111111111111111111111111", "positions_angstrom": [[3.092, 1.121, 7.614], [0.466, 9.379, 10.76], [5.268, 5.422, 9.926], [6.567, 0.373, 10.445], [2.183, 6.984, 5.822], [3.866, 6.94, 7.863], [2.483, 1.879, 9.781], [10.264, 8.115, 10.017], [3.513, 0.315, 11.714], [9.058, 6.115, 8.532], [2.994, 9.464, 12.5], [5.565, 9.463, 7.455], [1.804, 0.98, 8.579], [0.01, 5.547, 10.471], [3.583, 2.873, 5.8], [0.832, 9.074, 6.461], [6.512, 0.449, 12.073], [8.568, 6.41, 7.021], [1.217, 10.269, 9.622], [7.041, 9.083, 8.017], [3.903, 4.361, 8.097], [9.791, 9.845, 11.845], [1.005, 6.893, 8.134], [4.42, 4.039, 6.582], [9.868, 6.897, 6.132], [3.755, 7.972, 12.515], [7.129, 8.386, 14.851], [9.535, 0.22, 5.453], [8.294, 2.97, 8.082], [9.805, 7.521, 13.356], [5.135, 0.966, 9.879], [8.001, 0.454, 5.986], [0.483, 0.132, 6.188], [3.167, 1.306, 6.008], [6.786, 10.088, 5.248], [8.024, 4.979, 6.399], [4.251, 4.665, 11.017], [7.856, 8.651, 16.314], [9.488, 4.407, 11.053], [7.524, 7.674, 7.263], [7.779, 2.079, 5.807], [0.487, 0.898, 7.634], [6.903, 9.425, 9.642], [9.337, 4.61, 12.625], [7.997, 10.326, 7.515], [5.934, 3.531, 6.789], [3.774, 6.914, 6.219], [8.418, 2.812, 9.678], [3.821, 1.544, 10.655], [1.621, 8.983, 11.821], [7.532, 3.424, 6.731], [4.461, 5.348, 12.46], [3.947, 5.738, 8.97], [5.308, 9.598, 5.858], [4.627, 8.132, 5.507], [0.841, 7.464, 6.61], [4.285, 0.281, 5.441], [7.737, 1.417, 10.04], [4.548, 6.505, 14.589], [7.993, 9.42, 13.867], [9.574, 9.098, 13.3], [4.343, 5.45, 5.754], [10.378, 6.666, 9.32], [3.641, 6.525, 13.241], [9.933, 2.942, 10.351], [2.177, 5.944, 13.726], [4.215, 3.054, 11.219], [2.941, 5.413, 10.244], [10.396, 9.803, 14.523], [1.712, 0.873, 5.376], [1.87, 4.771, 14.882], [7.952, 4.207, 10.424], [3.873, 3.175, 21.746], [6.849, 8.509, 18.251], [2.716, 3.274, 18.012], [9.074, 8.421, 23.7], [1.495, 8.368, 18.434], [10.37, 3.17, 23.328], [2.459, 8.423, 22.227], [5.122, 3.171, 23.33], [6.594, 10.171, 21.938], [6.647, 1.391, 18.549], [5.634, 8.966, 15.081], [9.123, 6.67, 21.742], [9.465, 10.147, 19.601], [9.073, 1.423, 23.7], [10.37, 6.67, 23.328], [10.372, 10.17, 23.329], [7.707, 1.421, 22.225], [1.468, 4.996, 18.459], [2.385, 10.219, 18.472], [4.054, 3.136, 19.634], [5.349, 2.838, 17.954], [9.122, 10.169, 21.743], [3.824, 8.424, 23.704], [6.701, 4.877, 18.017], [0.079, 8.422, 19.946], [3.824, 4.927, 23.704], [2.458, 4.924, 22.228], [4.311, 6.779, 19.743], [0.034, 4.934, 19.959], [1.015, 4.921, 23.75], [3.824, 1.424, 23.703], [9.074, 4.922, 23.701], [1.345, 6.673, 21.939], [8.099, 4.669, 15.606], [9.124, 3.171, 21.742], [6.267, 8.42, 23.748], [0.007, 1.4, 19.46], [6.596, 3.17, 21.939], [6.476, 3.293, 13.661], [5.122, 10.17, 23.329], [1.511, 1.53, 17.961], [8.026, 8.47, 19.95], [6.266, 1.42, 23.751], [0.285, 6.666, 18.088], [1.345, 3.171, 21.941], [1.345, 10.173, 21.94], [7.708, 4.921, 22.225], [8.004, 1.491, 20.106], [2.457, 1.422, 22.229], [9.357, 6.634, 19.605], [2.815, 8.397, 20.115], [7.707, 8.421, 22.225], [4.048, 10.202, 19.648], [2.757, 4.817, 20.111], [5.289, 1.368, 20.009], [3.873, 10.172, 21.745], [5.121, 6.67, 23.328], [6.594, 6.67, 21.938], [3.874, 6.674, 21.744], [7.988, 4.834, 20.013], [8.033, 10.385, 18.108], [1.016, 8.421, 23.752], [7.954, 3.118, 17.987], [2.762, 1.558, 20.044], [9.343, 3.23, 19.605], [5.301, 4.964, 19.49], [0.088, 3.555, 17.88], [1.016, 1.42, 23.752], [5.419, 7.016, 17.8], [6.266, 4.92, 23.75], [5.36, 8.507, 19.823], [0.099, 1.457, 16.497], [2.861, 6.636, 18.371], [8.244, 1.476, 15.337], [0.27, 4.467, 14.996], [9.38, 10.367, 16.094], [5.214, 1.298, 15.18], [7.295, 6.851, 14.342], [7.86, 6.584, 18.176], [6.314, 5.041, 14.603], [3.023, 8.467, 16.567], [6.735, 1.427, 13.879], [9.405, 3.194, 16.149], [9.314, 5.791, 14.137], [5.416, 10.227, 17.931], [2.906, 3.557, 14.769], [2.991, 9.918, 14.041], [10.466, 9.621, 17.733], [3.913, 6.684, 16.476], [2.242, 5.455, 16.351], [4.005, 10.104, 15.683], [5.363, 4.805, 16.385], [4.098, 2.812, 16.153], [2.993, 1.174, 16.521]]}, "structure_after_r2SCAN": {"cell_angstrom": [10.5, 10.5, 29.0], "elements": "O Si O Si O O O O O O Si O Si O O O O Si O Si O O O Si O O Si O O O O Si Si Si O O Si O Si O O O O O O O Si Si Si O Si O Si Si O Si O O O O Si O Si Si O O O O O O Si O O Hf O O Hf Hf Hf Hf O Hf O O Hf O Hf Hf Hf Hf O Hf O O O Hf O O Hf Hf O O O O O O O O O O O Hf Hf O O O O O Hf O Hf Hf O Hf Hf O O O Hf O O O O O O O Hf O O O O O O O O O O Zr O O O Sc O Zr Sc Sc O O O O Zr O Zr O Sc O", "tags": "0111001110100100101001000110011000001110001100011101000001111011111110112112122221121222211112211221122221221212112122212112111222211211111212111111111111111111111111", "positions_angstrom": [[3.092, 1.121, 7.614], [0.627, 9.339, 10.678], [5.372, 5.417, 9.769], [6.657, 0.406, 10.388], [2.183, 6.984, 5.822], [3.866, 6.94, 7.863], [2.504, 1.911, 9.755], [10.311, 8.109, 10.005], [3.65, 0.291, 11.476], [9.058, 6.115, 8.532], [3.234, 9.427, 12.253], [5.565, 9.463, 7.455], [1.804, 0.98, 8.579], [0.063, 5.541, 10.443], [3.583, 2.873, 5.8], [0.832, 9.074, 6.461], [6.613, 0.532, 12.01], [8.568, 6.41, 7.021], [1.371, 10.188, 9.523], [7.041, 9.083, 8.017], [3.903, 4.361, 8.097], [10.009, 9.963, 11.706], [1.005, 6.893, 8.134], [4.42, 4.039, 6.582], [9.868, 6.897, 6.132], [4.091, 8.0, 12.136], [7.523, 8.507, 14.762], [9.535, 0.22, 5.453], [8.294, 2.97, 8.082], [10.079, 7.642, 13.196], [5.28, 1.061, 9.74], [8.001, 0.454, 5.986], [0.483, 0.132, 6.188], [3.167, 1.306, 6.008], [6.786, 10.088, 5.248], [8.024, 4.979, 6.399], [4.469, 4.646, 10.93], [8.414, 8.868, 16.087], [9.577, 4.396, 11.062], [7.524, 7.674, 7.263], [7.779, 2.079, 5.807], [0.487, 0.898, 7.634], [6.927, 9.422, 9.639], [9.482, 4.63, 12.642], [7.997, 10.326, 7.515], [5.934, 3.531, 6.789], [3.774, 6.914, 6.219], [8.501, 2.805, 9.665], [3.928, 1.576, 10.504], [1.814, 8.908, 11.696], [7.532, 3.424, 6.731], [4.881, 5.356, 12.314], [3.947, 5.738, 8.97], [5.308, 9.598, 5.858], [4.627, 8.132, 5.507], [0.841, 7.464, 6.61], [4.285, 0.281, 5.441], [7.897, 1.376, 10.01], [4.978, 6.674, 14.263], [8.195, 9.52, 13.625], [9.797, 9.212, 13.15], [4.343, 5.45, 5.754], [10.383, 6.661, 9.307], [4.028, 6.608, 12.964], [10.025, 2.957, 10.315], [2.578, 6.07, 13.468], [4.349, 3.052, 11.126], [3.075, 5.42, 10.325], [10.676, 9.938, 14.297], [1.712, 0.873, 5.376], [2.398, 4.994, 14.733], [8.023, 4.167, 10.479], [4.782, 3.413, 21.518], [7.614, 8.698, 18.09], [3.532, 3.471, 17.751], [9.983, 8.659, 23.473], [2.314, 8.606, 18.247], [11.28, 3.408, 23.101], [3.368, 8.661, 22.0], [6.032, 3.409, 23.102], [7.503, 10.409, 21.71], [7.464, 1.624, 18.307], [5.983, 8.875, 15.152], [10.032, 6.908, 21.515], [10.294, 10.362, 19.399], [9.982, 1.661, 23.472], [11.279, 6.908, 23.1], [11.281, 10.408, 23.102], [8.616, 1.658, 21.997], [2.286, 5.23, 18.219], [3.252, 10.476, 18.216], [4.92, 3.374, 19.365], [6.152, 3.011, 17.576], [10.032, 10.407, 21.515], [4.734, 8.661, 23.476], [7.468, 5.111, 17.474], [0.916, 8.676, 19.758], [4.733, 5.165, 23.477], [3.367, 5.162, 22.001], [5.155, 6.906, 19.489], [0.92, 5.158, 19.733], [1.924, 5.159, 23.523], [4.733, 1.662, 23.475], [9.983, 5.16, 23.473], [2.254, 6.91, 21.712], [8.542, 4.864, 15.596], [10.033, 3.409, 21.514], [7.176, 8.658, 23.521], [0.831, 1.621, 19.264], [7.505, 3.408, 21.712], [6.819, 3.356, 13.622], [6.031, 10.408, 23.102], [2.244, 1.772, 17.753], [8.873, 8.684, 19.739], [7.175, 1.658, 23.523], [1.098, 6.909, 17.901], [2.254, 3.409, 21.713], [2.254, 10.411, 21.713], [8.618, 5.158, 21.997], [8.845, 1.719, 19.87], [3.366, 1.66, 22.001], [10.164, 6.839, 19.389], [3.67, 8.632, 19.873], [8.616, 8.659, 21.998], [4.887, 10.434, 19.422], [3.648, 5.067, 19.862], [6.134, 1.661, 19.77], [4.782, 10.41, 21.517], [6.03, 6.908, 23.101], [7.503, 6.908, 21.71], [4.783, 6.912, 21.517], [8.913, 5.096, 19.862], [8.836, 10.572, 17.901], [1.925, 8.659, 23.525], [8.763, 3.364, 17.793], [3.614, 1.793, 19.813], [10.167, 3.485, 19.404], [6.161, 5.134, 19.147], [0.903, 3.759, 17.661], [1.925, 1.658, 23.525], [6.213, 7.206, 17.514], [7.175, 5.158, 23.523], [6.188, 8.655, 19.611], [0.707, 1.686, 16.312], [3.692, 6.852, 18.122], [8.774, 1.626, 15.23], [0.785, 4.709, 14.88], [10.01, 10.587, 16.013], [5.754, 1.268, 14.998], [7.715, 6.965, 14.281], [8.65, 6.779, 17.957], [6.638, 5.218, 14.234], [3.505, 8.659, 16.359], [7.235, 1.496, 13.743], [10.033, 3.358, 16.025], [9.716, 5.935, 14.07], [6.249, 10.446, 17.812], [3.43, 3.771, 14.606], [3.345, 9.857, 13.801], [11.283, 9.875, 17.527], [4.643, 6.998, 16.216], [2.884, 5.757, 16.107], [4.362, 10.252, 15.403], [5.865, 5.062, 16.078], [4.738, 2.992, 15.891], [3.487, 1.404, 16.141]]}, "run_times": ["melt and quench of 2 cells with the learned potential PET-MAD, 64 runs (166 atoms): 2,042 to 5,586 s each on 4 vCPUs (AMD EPYC, Intel Xeon).", "r²SCAN relaxation, 128 runs (166 atoms): 121 to 901 s each on 16 vCPUs (AMD EPYC, Intel Xeon).", "HSE06 single point, 4 runs (166 atoms): 577 to 1,641 s each on 16 vCPUs (AMD EPYC, Intel Xeon)."]}